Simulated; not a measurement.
{"formula": "ZnTi(BO3)2", "space_group": "P2_1/c", "property": "point defect", "of": {"defect": "B vacancy"}, "method": {"name": "HSE06 supercell at one k-point, with the atoms held where r²SCAN left them after a search in PBEsol, and corrected for its size", "program": "VASP 6.6.1, with our DFT code for the band gap and the permittivities, and pydefect 0.10.1 for the correction"}, "notes": ["Charges from +3 to −3 were calculated, in a supercell of 120 atoms whose images lie 10.5 Å apart. There, at one mean-value k-point, away from Γ, VASP relaxed 46 defect structures with PBEsol, and then, with r²SCAN, the best at each charge that the defect held. A relaxation stops, often at its first step in the second functional, once it is predicted to gain under 4 meV more in the first or 8 meV in the second, and that gain is counted. One that runs out of steps may have up to 50 meV left. The size correction (after Kumagai and Oba) uses a static permittivity of 17 to 26 by axis.", "At a charge of −1 or above, the vacancy's holes can bond the anions around it in many ways. So further starting structures brought those anions together, or moved one towards the empty site. The most promising new structures, if any, were also relaxed in r²SCAN, and count where it finds them clearly lower. A still lower one isn't ruled out.", "Only the nearest neighbours are listed, so longer bonds may be left out.", "In such a compound of Ti, HSE06's gap may be too wide as well as too narrow, and the levels' depths err with it.", "The remaining notes are on the crystal's structure and ground state.", "In a wide-gap oxide of Ti, V, Nb, Ta, Mo or W, the gap in r²SCAN is typically 0 to 15% below the measured edge of absorption, by our tests."], "caution": "Some of these results are doubtful; see the notes after them.", "values": {"host_band_gap_eV": 4.38, "stable_charges": [2, 1, 0, -3], "further_charges_may_be_stable": true, "transition_levels": [{"charges": "+2/+1", "above_valence_band_eV": 1.27, "below_conduction_band_eV": 3.12}, {"charges": "+1/0", "above_valence_band_eV": 1.61, "below_conduction_band_eV": 2.78}, {"charges": "0/-3", "above_valence_band_eV": 2.09, "below_conduction_band_eV": 2.3}]}, "structure": {"cell": {"a": 4.433, "b": 5.65, "c": 8.614, "beta": 119.54}, "sites": [["Zn", "2a", 0, 0, 0], ["Ti", "2d", 0.5, 0, 0.5], ["B", "4e", 0.2483, 0.1294, 0.7472], ["O", "4e", 0.0642, 0.6735, 0.904], ["O", "4e", 0.2742, 0.1959, 0.9081], ["O", "4e", 0.4766, 0.5385, 0.7628]], "relaxed_in": "r²SCAN", "starting_structure": "a calculated one from the Open Quantum Materials Database"}, "ground_state": {"method": "r²SCAN", "program": "our DFT code", "energy_above_hull_meV_per_atom": 72, "magnetic_order": "none"}, "notes_on_the_results": {"notes": ["VASP then ran HSE06 on seven of the defect's structures and on the perfect cell, with the atoms held. Those are the states that were stable in r²SCAN or might become so, and the hybrid hasn't tested any other charge. The valence-band top is the perfect cell's highest level, moved by r²SCAN's step from its k-point to the true top, and the gap of 4.4 eV is HSE06's by our DFT code.", "As the Fermi level rises through the gap, the defect's charge goes from +2 to +1, then 0, then −3. (+2/+1) lies 1.27 eV above the valence-band top and 3.12 eV below the conduction-band bottom. (+1/0) lies 1.61 eV above the valence-band top and 2.78 eV below the conduction-band bottom. (0/−3) lies 2.09 eV above the valence-band top and 2.30 eV below the conduction-band bottom. It takes more than one electron at once (negative U), and there the charge −1 lies 0.00 eV higher and −2 lies 0.37 eV higher.", "Counting from the valence-band top, the study from r²SCAN's energies, in the same gap, has (+3/+2) at 0.27 eV; (+2/+1) at 1.35 eV; (+1/0) at 1.56 eV; (0/−1) at 1.98 eV; (−1/−3) at 2.09 eV.", "At a charge of −3, its 3 nearest O (at first 1.38 Å away) move by 0.2 to 0.5 Å outwards. At a charge of 0, with one unpaired electron and 94% of the atoms' spin on two O, its 3 nearest O (at first 1.38 Å away) move by up to 0.6 Å outwards and 0.3 Å inwards, and two O have formed a bond of 1.33 Å. At a charge of +1, one O atom nearby moves 1.4 Å, into the empty site, and then has 2 O at 1.44 Å. At a charge of +2, with one unpaired electron and 78% of the atoms' spin on two O, one O atom nearby moves 1.3 Å, into the empty site, and then has 2 O at 1.36 Å.", "At a charge of +2, HSE06 leaves a force of 1.5 eV/Å, net of any in the perfect cell, on an atom, so that state might gain up to some tenths of an eV by relaxing."], "on_the_method": {"known_error": "This sort of defect wasn't checked systematically, but donors' levels deeper than 0.1 eV were 0.3 eV from measured ones on average, and anion vacancies' 0.5 eV."}}, "run_times": {"this_property": ["Our DFT code, r²SCAN single point (20 atoms, 48 k-points): 5 s on 4 vCPUs (AMD EPYC).", "Our DFT code, HSE06 single point with band energies (20 atoms, 36 k-points, bands at 5 k-points): 2.6 min on 16 vCPUs (Intel Xeon).", "Our DFT code, r²SCAN single point with band energies (20 atoms, 96 k-points, bands at 4 k-points): 15 s on 4 vCPUs (Intel Xeon).", "Our DFT code, r²SCAN DFPT Γ-point phonons, permittivity and Born charges with their ground state (20 atoms, 48 k-points, further k-points of its own for the field's response): 46 s on 16 vCPUs (Intel Xeon).", "pydefect, finite-size charge corrections, 55 runs: 2 to 3 s each on 4 vCPUs (AMD EPYC), summing to 2.0 min.", "Its runs, timed or not, include those on the perfect crystal, and the semilocal search for the defect's structures."]}}